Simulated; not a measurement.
{"formula": "Na3Bi2NpSe6", "space_group": "C2/m", "property": "effective masses", "method": {"name": "r²SCAN+rVV10 without spin–orbit coupling or phonons, as the bare bands' conductivity masses, averaged over each edge's carriers at 300 K", "program": "The DFT code and BoltzTraP2 26.3.1"}, "notes": ["A carrier's mass is the harmonic mean over directions.", "The distance to the next band is the least at one k-point, among the states within 0.1 eV of the edge.", "The moments are held in their order, which a real crystal may have lost at 300 K. Another order, even of nearly the same energy, can halve or double a heavy mass.", "Values are capped at 50 mₑ. A heavier mass is only rough, and the interpolation's noise can make it far too light.", "In reality an actinide's 5f bands are much changed by spin–orbit coupling and by correlation, which are left out, so the figures for any edge that is made of them are only a rough guide.", "The remaining notes are on the crystal's structure and ground state.", "A partly filled 5f shell has several states in r²SCAN, and a calculation can end in one that is up to 0.1 eV per atom above the lowest, with another gap and another ranking of the magnetic orders.", "The ground state's moments on neptunium are the spins alone, without the orbital moments that spin–orbit coupling brings. The real moments on neptunium, and their order, may be quite different, or they may vanish.", "r²SCAN puts the filled 5f levels of neptunium too high and the empty ones too low, so the real gap may be much wider than r²SCAN's.", "The ground state's band edges weren't searched for again with spin–orbit coupling, so its gap with that may be too wide. The ground state's two gaps alone don't show whether spin–orbit coupling has inverted the bands.", "With spin–orbit coupling a gap in r²SCAN+rVV10 is usually too narrow, unless the bands are inverted, so it needn't be nearer the real one than the gap without.", "r²SCAN+rVV10 can choose the wrong magnetic order, or give one to a crystal that really has none."], "caution": "Some of these results are doubtful; see the notes after them.", "values": {"electron_mass_mₑ": 0.68, "electron_masses_by_direction_mₑ": {"along b": 0.45, "along a": 0.46, "normal to the ab plane": 16}, "electron_density_of_states_mass_mₑ": 1.5, "effective_density_of_conduction_states_at_300_K_per_cm3": 4.8e+19, "distance_to_the_next_conduction_band_of_its_spin_eV": 0.25, "hole_mass_mₑ": 22, "hole_masses_by_direction_mₑ": {"at 9° from the normal to the ab plane": 14, "along b": 18, "at 9° from a": "over 50"}, "hole_density_of_states_mass_mₑ": 11, "effective_density_of_valence_states_at_300_K_per_cm3": 9.3e+20, "distance_to_the_next_valence_band_of_its_spin_eV": 0.11}, "structure": {"cell": {"a": 7.263, "b": 12.581, "c": 7.364, "beta": 109.16}, "sites": [["Na", "2a", 0, 0, 0], ["Na", "4g", 0, 0.3297, 0], ["Bi", "4h", 0, 0.1663, 0.5], ["Np", "2d", 0, 0.5, 0.5], ["Se", "4i", 0.2477, 0, 0.7431], ["Se", "8j", 0.2469, 0.3333, 0.7413]], "relaxed_in": "r²SCAN+rVV10", "starting_structure": "a calculated one from the Alexandria database"}, "ground_state": {"method": "r²SCAN+rVV10", "program": "dft", "energy_above_hull_meV_per_atom": 0, "magnetic_order": "antiferromagnetic", "kind_of_order_is_decided_in_this_method": false}, "notes_on_the_results": {"notes": ["Spin–orbit coupling, which is left out, takes much of r²SCAN+rVV10's gap, so the real masses may be far from these, and even several times lighter.", "Holes: 14.0 mₑ at 9° from the normal to the ab plane, 17.7 along b and 91 at 9° from a, with a harmonic mean of 21.6. Their density-of-states mass, with all bands and valleys, is 11.2 mₑ. At the edge's own wavevector, the next band of its spin lies 0.11 eV lower. Among the states within 0.1 eV of the edge, that vertical distance is no smaller.", "The gap of these bands, 1.28 eV, is well under HSE06's, 2.20, so their edges may be other states than the real ones, or have other shapes.", "The magnetic cell is twice as large as the crystal's primitive cell. That folds the bands, so the next band can be the same one, brought from another wavevector.", "The remaining notes are on the crystal's structure and ground state.", "Its orders lie further apart than couplings of spins could put them, mostly by their fillings of the 5f orbitals, so the order is in doubt."], "on_the_method": {"known_error": "We have no test on magnets or on bands as narrow as its holes', whose masses depend strongly on the functional, and whose real carriers often hop as small polarons."}}, "run_times": {"this_property": ["r²SCAN+rVV10 single point with band energies, 7 runs (24 atoms, 64 k-points, spin-polarised): from 92 s (bands at 1 k-point) to 11 min (bands at 320 k-points) on 16 vCPUs, summing to 43 min.", "BoltzTraP2, band interpolation and Boltzmann transport (24 atoms, 14 bands, 614 irreducible k-points): 15 s on 4 vCPUs (AMD EPYC).", "Together these used 11 vCPU-hours."]}}